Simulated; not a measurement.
{"formula": "Cu2MgO3", "space_group": "Pmmn", "property": "barrier to an ion's migration", "of": {"ion": "Mg", "charge": 2, "mechanism": "vacancy", "path": "the easiest"}, "method": {"name": "HSE06 in a supercell, on paths from nudged elastic bands in the learned potential PET-OMat", "program": "The DFT code, with UPET 0.3.1 and ASE 3.30 for the paths", "known_error": "In our tests on 21 barriers of charged defects in insulators, nearly all of them vacancies, HSE06 missed the measured one by 0.16 eV on average and was too low in 17, where r²SCAN missed by 0.13 eV; none of those tests was on a magnet."}, "notes": ["The barrier is the least energy, above the lowest form of one isolated vacancy, at which the hops that were found join into an endless path. The energy to make the vacancy, its binding to other defects, and zero-point motion are left out.", "The supercell has 72 atoms and repeats every 8.0 Å, with the crystal's lattice held. The vacancy is made by removing Mg²⁺, against a uniform background charge, so no polaron goes with it. The lattice is r²SCAN's, and HSE06's own could give another barrier. The potential has no notion of charge, so its own energies may be those of another charge.", "The potential's own figures and the size corrections come from structures that the learned potential PET-OMat relaxed and DFT didn't. The potential was trained on PBE, and has no notion of charge.", "Each energy has its own size correction, for the strain between the defect and its periodic copies, which the potential finds in a cell of 288 atoms. By a sum over point charges, the charge's interaction with its copies makes the barrier too high by about 0.9 eV divided by the static permittivity, which wasn't calculated.", "HSE06 samples the supercell's whole zone with one special k-point.", "The search follows a limited number of forms and hops, and can miss a lower path.", "Fixed settings of the search for hops, unless a run says otherwise: BFGS relaxes the defect's forms to 0.015 eV/Å or for 150 steps, whichever comes first. Each hop is first relaxed halfway along, in up to 5 of the roomiest ways past the atoms in between. Only hops that may bear on a barrier, and a few more, get a band, by one of those ways. Another way gets one only if its middle lies below that band's top, so a lower way can be missed. A band starts with 5 to 9 images between its ends, and has springs of 1 eV/Å² and the improved tangent. FIRE moves it to 0.3 eV/Å or for 25 steps, and then, with its top image climbing and looser limits for the others, to 0.04 eV/Å or for 80 steps. A band that passes a resting place is split there. A top image that hasn't settled is then moved on its own, by BFGS. A hop is given up if its ends relax to other places, if over 0.12 eV/Å is left on its top image, or if an atom jumps over 2.2 Å between images. In a larger cell BFGS relaxes each form and saddle to 0.01 eV/Å or for 110 steps, with a saddle kept from moving along its unstable mode, or along its band if none is found. It counts as lost there if its fastest atom's distance to one of its 4 nearest neighbours changes by over 0.3 Å. Any band still running 120 minutes into the search is stopped, and so is any relaxation at 180 minutes.", "Fixed settings of the denser bands in PET-OMat: up to 12 hops that still have no saddle, and may decide the easiest path or the barrier that was asked for, get such bands from two starts, and keep the lower. Those have 7 to 35 images between their ends, whatever number the run has set, and springs of 5 eV/Å². FIRE moves them whole for up to 250 steps, and only then do their top images climb, by BFGS. They are given up 220 minutes into the search, and in this potential the search's other two limits on time are 180 minutes longer than usual.", "Fixed settings of DFT's correction of a hop: it takes up to 10 quasi-Newton steps, which start from the potential's force constants and move no atom over 0.2 Å. They end once the next is predicted to change the energy by under 0.02 eV, or 0.06 after the last that is allowed, and that change is added. A saddle whose first forces reach 0.15 eV/Å (rms) is also tested by a step off it, if any step is left. HSE06 takes its own such steps after the semilocal functional's, from that one's geometry and force constants wherever it has settled the cell.", "The remaining notes are on the crystal's structure and ground state.", "r²SCAN can choose the wrong magnetic order, or give one to a crystal that really has none."], "caution": "Some of these results are doubtful; see the notes after them.", "values": {"barrier_eV": 1.46, "path_crosses_the_crystal": "along c", "hops_calculated_in_DFT": [{"between": "two Mg sites", "length_Å": 3.18, "direction": "along c", "saddle_above_the_lowest_form_eV": 1.46}], "neighbours_of_the_moving_ion": {"at_the_limiting_saddle": "2 O at 1.88 Å, 2 more O at 2.25 Å and 4 Cu at 2.61 Å", "nearest_other_atom_there": "O at 2.63 Å", "nearest_O_there_had_they_not_moved": "1.44 Å", "nearest_O_when_it_is_on_its_lattice_site": "6 at 2.02 to 2.16 Å"}, "size_correction_in_the_barrier_eV": -0.15, "by_the_learned_potential_alone": {"barrier_eV": 1.21, "energies_along_the_limiting_hop_without_size_correction_eV": [0.0, 0.58, 1.17, 1.36, 0.98, 0.35, 0.0], "limiting_hop_bows_by_Å": 0.0}}, "structure": {"origin_choice": 2, "cell": {"a": 4.001, "b": 9.383, "c": 3.184}, "sites": [["Cu", "4e", 0.25, 0.5868, 0.1646], ["Mg", "2a", 0.25, 0.25, 0.3815], ["O", "2b", 0.25, 0.75, 0.5233], ["O", "4e", 0.25, 0.097, 0.8897]], "relaxed_in": "r²SCAN", "starting_structure": "a measured one from the Crystallography Open Database"}, "ground_state": {"method": "r²SCAN", "program": "dft", "energy_above_hull_meV_per_atom": 35, "magnetic_order": "antiferromagnetic"}, "notes_on_the_results": {"notes": ["For comparison, r²SCAN by the DFT code puts the limiting saddle 1.40 eV above the same form of the vacancy, with the same correction for the cell's size, where HSE06 has 1.46.", "The supercell's net moment is 0.0 μB with the vacancy at rest, and 0.0 at the saddle. Each was started from one pattern of spins, and other states of the spins or orbitals, which weren't searched, could shift the barrier.", "On the vacancy as r²SCAN had relaxed it, HSE06 found forces of 0.10 eV/Å (rms), and took 1 step, which moved atoms by up to 0.04 Å. On the saddle as r²SCAN had relaxed it, HSE06 found forces of 0.12 eV/Å (rms), and took 2 steps, which moved atoms by up to 0.05 Å.", "Of 4 candidate hops, the potential has a finished band for each. With no correction for the cell's size, it has the limiting hop's top at 1.36 eV. The lowest hops that this calculation left to the potential are one of 4.00 Å along a, with its top at 3.88 eV; one of 5.16 Å along ⟨221⟩, at 4.09 eV; one of 5.11 Å along ⟨101⟩, at 4.44 eV.", "HSE06's barrier was sought only for the easiest path. In the semilocal functional, the easiest path takes 1.40 eV, and joining hops into one network in all three directions takes 4.59 eV, by a calculation that rests partly on structures which only the potential relaxed. The search tries no hop longer than 5.5 Å, and the 4.59 eV hop is nearly that long, so it may have missed a lower path.", "To the potential this lattice is squeezed, with a mean pressure of 4.8 GPa, which can shift its own values. PET-OMat takes no spins as input, and learned mostly from parallel ones.", "In the supercell the potential has 1.36 eV for the saddle that limits its own easiest path, and on the same structures, with no atom moved, a second potential, MACE-MPA-0, has 1.35 eV.", "The remaining notes are on the crystal's structure and ground state.", "Without a U, the gap in r²SCAN of a compound with moments on an open d shell can be several times too narrow."]}, "run_times": {"this_property": ["PBEsol+U single point, 2 runs (24 atoms, 15 k-points, spin-polarised): 6 to 8 s each on 4 vCPUs (Intel Xeon 6975P-C).", "PBEsol+U search for the lowest filling of the orbitals (24 atoms, 15 k-points, spin-polarised, light settings): 8 s on 4 vCPUs (Intel Xeon 6975P-C).", "HSE06 single point, 7 runs (spin-polarised): from 20 s (24 atoms, 8 k-points) to 2.1 min (71 atoms, 1 k-point, charged cell) on 16 vCPUs (AMD EPYC), summing to 9.8 min.", "r²SCAN single point (24 atoms, 8 k-points, spin-polarised): 12 s on 4 vCPUs (AMD EPYC).", "The learned potential PET-OMat, relaxations and nudged elastic bands for a vacancy's hops, then single points of the smaller cell in MACE-MPA-0 (71 atoms, at least 4 paths, minima and saddles relaxed again with 287 atoms): 22 min on 16 vCPUs (AMD EPYC).", "The learned potential PET-OMat, finite-difference Hessian to precondition DFT's steps, 2 runs (71 atoms): 33 s each on 4 vCPUs.", "r²SCAN single point, 5 runs (71 atoms, 1 k-point, spin-polarised, charged cell): 38 to 53 s each on 4 vCPUs (AMD EPYC), summing to 3.8 min.", "Together these used 8.8 vCPU-hours."]}}